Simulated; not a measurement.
{"material": "amorphous Y₀.₆Ti₀.₄O₁.₇ on monolayer MoS₂", "family": "amorphous insulators on monolayer channels", "design": {"channel": "MoS2", "host": "Y", "guest": "Ti", "share": 0.4, "nitrogen": 0}, "what": "one periodic stack of amorphous Y₀.₆Ti₀.₄O₁.₇ and monolayer MoS₂, with two interfaces", "formula": "Mo12Ti16Y24H8O72S24", "method": "A stack is periodic, with one perfect trigonal prismatic sheet of 12 formula units between the two faces of a film of the insulator. The film was melted and quenched alone by the learned potential PET-MAD, with every mass set to 25 u, and four hydrogens on each face, which extra anions balance (two H₂O in an oxide). Restraints kept it within 21 Å, the anions apart, and each hydrogen on an anion near its face. That potential, with D3's dispersion, laid the sheet on the film and set the stack's height. Then r²SCAN+rVV10 relaxed its atoms for up to about eight steps at Γ, and r²SCAN at one other k-point lined up the sheet and the film's middle by the potentials at their atoms. The insulator's edges are medians over 6 cells of the glass alone, which PET-MAD quenched and r²SCAN relaxed. They are from PBE0 with 1/ε∞ of exact exchange, in one snapshot of PET-MAD's zero-point and 300 K vibrations. The sheet is cut from the 2H crystal, as r²SCAN+rVV10 relaxes that. Its edges are the free sheet's in HSE06, each moved as spin–orbit coupling moves r²SCAN's. The code is our DFT code, but for the crystal, the spin–orbit shifts and the glass's ε∞, which are VASP's.", "check_against_measurements": {"summary": "This method failed its check, against 20 barriers for holes by photoemission on MoS₂ and WS₂ of one or more layers. A change of insulator was 1.31 eV off (root mean square), where 0.5 was allowed and predicting no change gives 1.28. The values were 1.0 eV off, and the worst, one each of TiO₂ and ZnO, 2.5 eV. Three changes of channel on silica were 0.95 eV off, against 0.57. Six conduction edges by internal photoemission were from 0.4 eV too low to 1.4 eV too high. These figures are from before hydrogen was tethered to the anions in the melt. The channel's gap, which the barrier for electrons subtracts, is unchecked, as are the density, the permittivity and the bonds.", "properties": {}}, "caveats": ["The barriers rest on the dipoles of the film's faces, which the potential and the assumed amount of hydrogen set, and the standard errors leave that out. The potential feels no long-range field, and nothing keeps a film unpolarised. So a stack's barriers are for the film's middle, between faces whose own can differ by 2 eV. An insulator that is grown on a sheet may meet it quite differently, and its screening of the sheet's gap isn't included.", "A stack has a gap if r²SCAN gives it over 0.3 eV at its one k-point. The others are averaged in, and the mean is unsound if they are the majority.", "By our own rule, a cell is partly crystallised if its cations' strongest Bragg peak is over half a perfect crystal's. Glassy ones have 0.15 to 0.4 of it, and some lie between.", "The hybrid's gaps of these glasses can miss those of real films by about 2 eV either way. Silica's is 9.9 eV against a measured 8.9 (Afanas'ev and Stesmans, 2000).", "The quick quench leaves defects in some films, such as molecules of water, or silicon with under four anions."], "this_stack": {"electron_barrier_ev": 2.643, "hole_barrier_ev": 0.741, "r2scan_gap_at_one_k_point_ev": 1.826}, "mean_of_all_stacks": {"electron_barrier_ev": 2.565, "hole_barrier_ev": 0.818, "percent_with_a_gap": 100.0}, "partly_crystallised": false, "strongest_bragg_peak_of_the_cations": 0.218, "closest_pair_across_without_hydrogen": {"atoms": "S–O", "angstrom": 2.85}, "hydrogens_on_no_anion": 0, "oxygens_with_two_or_more_hydrogens": 1, "quench_ps": 14.7, "structure_from_learned_potential": {"lattice_angstrom": [[11.0, 0.0, 0.0], [-5.5, 9.526, 0.0], [0.0, 0.0, 23.833]], "sites_fractional": [["Mo", 0.1711, 0.6613, 0.0605], ["S", 0.8349, 0.3274, 0.9955], ["S", 0.8387, 0.3309, 0.1258], ["Mo", 0.3367, 0.9952, 0.0619], ["S", 0.0043, 0.6638, 0.9952], ["S", 0.0038, 0.6617, 0.1254], ["Mo", 0.1702, 0.1637, 0.0612], ["S", 0.8349, 0.8287, 0.9971], ["S", 0.8377, 0.8296, 0.1272], ["Mo", 0.3382, 0.4957, 0.0611], ["S", 0.0026, 0.1613, 0.9957], ["S", 0.004, 0.1645, 0.1262], ["Mo", 0.506, 0.8282, 0.0631], ["S", 0.1723, 0.4953, 0.9947], ["S", 0.17, 0.4951, 0.1255], ["Mo", 0.5031, 0.3299, 0.0616], ["S", 0.1709, 0.9969, 0.9968], ["S", 0.1696, 0.9964, 0.1267], ["Mo", 0.6704, 0.6616, 0.0622], ["S", 0.3374, 0.3296, 0.996], ["S", 0.3365, 0.3297, 0.1266], ["Mo", 0.8369, 0.9961, 0.0619], ["S", 0.5061, 0.6634, 0.9972], ["S", 0.5035, 0.6603, 0.1277], ["Mo", 0.6696, 0.1619, 0.0618], ["S", 0.3423, 0.8288, 0.9979], ["S", 0.3358, 0.8273, 0.1269], ["Mo", 0.836, 0.4947, 0.0604], ["S", 0.5018, 0.1627, 0.9973], ["S", 0.5014, 0.1628, 0.1266], ["Mo", 0.003, 0.8296, 0.0613], ["S", 0.6694, 0.4957, 0.9961], ["S", 0.6713, 0.4949, 0.1266], ["Mo", 0.0031, 0.3284, 0.0602], ["S", 0.6694, 0.9942, 0.997], ["S", 0.6714, 0.9963, 0.1277], ["O", 0.8515, 0.8159, 0.6863], ["Y", 0.5296, 0.8462, 0.5639], ["O", 0.7159, 0.943, 0.7285], ["O", 0.278, 0.8886, 0.8887], ["Ti", 0.7887, 0.5019, 0.6024], ["Ti", 0.6959, 0.2495, 0.3044], ["O", 0.2951, 0.3089, 0.6987], ["Y", 0.2138, 0.5131, 0.852], ["Y", 0.9576, 0.4281, 0.4719], ["O", 0.6737, 0.9065, 0.4063], ["O", 0.1228, 0.701, 0.4985], ["O", 0.7164, 0.0344, 0.5238], ["O", 0.9675, 0.9872, 0.4239], ["O", 0.845, 0.7546, 0.3663], ["Ti", 0.3666, 0.4054, 0.424], ["Y", 0.488, 0.5533, 0.7936], ["O", 0.2775, 0.5039, 0.4516], ["O", 0.3851, 0.2055, 0.5842], ["O", 0.6992, 0.7855, 0.6015], ["O", 0.6545, 0.3001, 0.5963], ["O", 0.0485, 0.3141, 0.5217], ["Y", 0.9272, 0.0732, 0.5001], ["O", 0.6297, 0.1587, 0.2381], ["O", 0.0694, 0.6748, 0.2995], ["Y", 0.8036, 0.6029, 0.7487], ["Y", 0.4703, 0.8729, 0.8555], ["Y", 0.8601, 0.9156, 0.8024], ["O", 0.9361, 0.0472, 0.5935], ["Y", 0.5077, 0.2907, 0.6675], ["O", 0.7353, 0.481, 0.674], ["Y", 0.1319, 0.6583, 0.5961], ["O", 0.6551, 0.823, 0.2937], ["O", 0.7097, 0.6962, 0.8003], ["O", 0.4783, 0.7626, 0.6552], ["O", 0.6407, 0.516, 0.5683], ["O", 0.643, 0.0368, 0.6371], ["Ti", 0.9121, 0.866, 0.6089], ["O", 0.2065, 0.7782, 0.6938], ["O", 0.8804, 0.3006, 0.3138], ["Y", 0.4548, 0.7181, 0.4193], ["O", 0.2081, 0.6945, 0.8117], ["O", 0.4811, 0.3498, 0.7685], ["Ti", 0.695, 0.6789, 0.5259], ["O", 0.3502, 0.0598, 0.6721], ["O", 0.1754, 0.9659, 0.5241], ["O", 0.3724, 0.7864, 0.3487], ["O", 0.7346, 0.293, 0.4894], ["O", 0.2042, 0.8817, 0.4127], ["Ti", 0.2681, 0.0269, 0.5941], ["O", 0.0833, 0.4708, 0.3737], ["O", 0.2917, 0.5563, 0.7529], ["O", 0.435, 0.8606, 0.4799], ["O", 0.9072, 0.0474, 0.3188], ["O", 0.577, 0.1108, 0.8782], ["O", 0.8776, 0.8428, 0.5243], ["Y", 0.7911, 0.2139, 0.5838], ["Y", 0.45, 0.9373, 0.6896], ["Y", 0.0663, 0.7412, 0.8608], ["O", 0.5077, 0.3435, 0.4197], ["O", 0.9013, 0.5417, 0.4039], ["O", 0.4983, 0.5604, 0.3827], ["O", 0.9278, 0.4633, 0.5724], ["Y", 0.5293, 0.1853, 0.7999], ["O", 0.9687, 0.516, 0.7533], ["Ti", 0.9561, 0.4946, 0.3398], ["Y", 0.3377, 0.5252, 0.6594], ["O", 0.4282, 0.6551, 0.8614], ["Ti", 0.2677, 0.2383, 0.7727], ["O", 0.9812, 0.893, 0.8761], ["O", 0.9033, 0.2322, 0.6697], ["Y", 0.5375, 0.3048, 0.513], ["O", 0.8911, 0.2059, 0.4314], ["O", 0.9364, 0.7007, 0.6024], ["Ti", 0.8781, 0.3892, 0.8103], ["O", 0.1043, 0.9846, 0.6374], ["Ti", 0.1617, 0.6175, 0.7344], ["O", 0.7131, 0.9491, 0.8558], ["Ti", 0.2426, 0.4268, 0.5323], ["Ti", 0.2383, 0.8255, 0.3409], ["Ti", 0.6595, 0.7859, 0.6786], ["O", 0.9969, 0.4812, 0.8686], ["Y", 0.687, 0.5335, 0.38], ["Y", 0.3618, 0.1261, 0.3881], ["Ti", 0.7542, 0.1317, 0.7131], ["O", 0.141, 0.5275, 0.6654], ["O", 0.3015, 0.6008, 0.5675], ["O", 0.9951, 0.7828, 0.7819], ["Y", 0.0283, 0.2395, 0.3635], ["O", 0.6202, 0.1916, 0.715], ["O", 0.331, 0.8914, 0.5783], ["O", 0.8275, 0.2103, 0.7859], ["O", 0.3609, 0.3612, 0.5016], ["O", 0.072, 0.0957, 0.7484], ["O", 0.7483, 0.4358, 0.3099], ["O", 0.2936, 0.09, 0.7905], ["O", 0.2994, 0.9885, 0.3118], ["O", 0.4734, 0.9628, 0.7781], ["O", 0.7495, 0.6099, 0.4678], ["O", 0.5617, 0.6051, 0.7024], ["O", 0.267, 0.3531, 0.8273], ["Ti", 0.2808, 0.8845, 0.492], ["Y", 0.974, 0.7884, 0.4501], ["Y", 0.1487, 0.9394, 0.7259], ["O", 0.5811, 0.1556, 0.3619], ["O", 0.5573, 0.7029, 0.5024], ["Ti", 0.8225, 0.9102, 0.3684], ["O", 0.4302, 0.0887, 0.4702], ["O", 0.7328, 0.4151, 0.8138], ["O", 0.2308, 0.3458, 0.6008], ["O", 0.2399, 0.2528, 0.3834], ["Y", 0.6445, 0.0872, 0.4439], ["Y", 0.0787, 0.1856, 0.6586], ["H", 0.7084, 0.9088, 0.2725], ["H", 0.0155, 0.7081, 0.2795], ["H", 0.5677, 0.82, 0.3032], ["H", 0.6846, 0.1944, 0.2043], ["H", 0.9685, 0.9225, 0.9125], ["H", 0.7424, 0.0481, 0.8547], ["H", 0.6146, 0.1581, 0.9131], ["H", 0.2973, 0.9726, 0.9084]]}, "structure_after_r2scan": {"lattice_angstrom": [[11.0, 0.0, 0.0], [-5.5, 9.526, 0.0], [0.0, 0.0, 23.833]], "sites_fractional": [["Mo", 0.2032, 0.691, 0.0633], ["S", 0.8667, 0.3555, 0.9988], ["S", 0.8697, 0.3579, 0.1301], ["Mo", 0.369, 0.0236, 0.0644], ["S", 0.0349, 0.6905, 0.9979], ["S", 0.0365, 0.6907, 0.129], ["Mo", 0.2025, 0.1911, 0.0641], ["S", 0.8671, 0.8571, 0.9999], ["S", 0.8701, 0.8575, 0.1303], ["Mo", 0.3692, 0.5244, 0.0639], ["S", 0.0352, 0.19, 0.9984], ["S", 0.0367, 0.1921, 0.1298], ["Mo", 0.5369, 0.8569, 0.0659], ["S", 0.2026, 0.5235, 0.9975], ["S", 0.202, 0.5243, 0.1289], ["Mo", 0.5355, 0.3584, 0.0644], ["S", 0.2027, 0.0246, 0.9987], ["S", 0.202, 0.024, 0.1297], ["Mo", 0.7022, 0.6902, 0.0651], ["S", 0.3693, 0.3579, 0.9984], ["S", 0.3685, 0.3578, 0.1298], ["Mo", 0.8696, 0.0245, 0.0648], ["S", 0.5372, 0.6918, 0.9993], ["S", 0.5349, 0.6886, 0.1308], ["Mo", 0.7017, 0.1905, 0.0652], ["S", 0.3744, 0.8581, 1.0], ["S", 0.368, 0.8565, 0.1303], ["Mo", 0.8685, 0.5235, 0.064], ["S", 0.5358, 0.1919, 0.9999], ["S", 0.5335, 0.1912, 0.1297], ["Mo", 0.0357, 0.8575, 0.064], ["S", 0.702, 0.5246, 0.9987], ["S", 0.7028, 0.5234, 0.1303], ["Mo", 0.0351, 0.3572, 0.0636], ["S", 0.7021, 0.0238, 0.9997], ["S", 0.7041, 0.0238, 0.1307], ["O", 0.8415, 0.8065, 0.6854], ["Y", 0.5218, 0.8375, 0.5624], ["O", 0.7104, 0.9359, 0.7274], ["O", 0.2578, 0.8626, 0.8935], ["Ti", 0.7803, 0.4934, 0.6008], ["Ti", 0.6853, 0.2405, 0.3042], ["O", 0.2856, 0.3021, 0.6982], ["Y", 0.2011, 0.5022, 0.8465], ["Y", 0.9503, 0.4179, 0.4701], ["O", 0.666, 0.8966, 0.4038], ["O", 0.114, 0.697, 0.4967], ["O", 0.7083, 0.0261, 0.5232], ["O", 0.9592, 0.9778, 0.4229], ["O", 0.8425, 0.7468, 0.3629], ["Ti", 0.358, 0.3991, 0.424], ["Y", 0.478, 0.5424, 0.7931], ["O", 0.2671, 0.4959, 0.4504], ["O", 0.3778, 0.1988, 0.5826], ["O", 0.6898, 0.7771, 0.6004], ["O", 0.647, 0.2923, 0.5951], ["O", 0.039, 0.3048, 0.5218], ["Y", 0.9192, 0.0647, 0.4992], ["O", 0.6256, 0.1426, 0.2377], ["O", 0.0463, 0.6765, 0.3054], ["Y", 0.791, 0.5939, 0.7467], ["Y", 0.45, 0.857, 0.8521], ["Y", 0.8489, 0.9053, 0.8011], ["O", 0.9248, 0.039, 0.5932], ["Y", 0.4987, 0.2842, 0.6659], ["O", 0.726, 0.4722, 0.6725], ["Y", 0.1225, 0.6515, 0.5939], ["O", 0.6535, 0.8173, 0.2895], ["O", 0.6989, 0.6865, 0.7997], ["O", 0.4697, 0.756, 0.6544], ["O", 0.6331, 0.5082, 0.5661], ["O", 0.6377, 0.0311, 0.6373], ["Ti", 0.9018, 0.8579, 0.6078], ["O", 0.1951, 0.7702, 0.6912], ["O", 0.8674, 0.2894, 0.3144], ["Y", 0.4447, 0.7112, 0.4174], ["O", 0.2026, 0.69, 0.8094], ["O", 0.4723, 0.3406, 0.7671], ["Ti", 0.6867, 0.6718, 0.5244], ["O", 0.3385, 0.0536, 0.6706], ["O", 0.1667, 0.9606, 0.5223], ["O", 0.3596, 0.776, 0.3465], ["O", 0.7274, 0.2837, 0.4889], ["O", 0.1987, 0.8776, 0.4113], ["Ti", 0.2586, 0.0204, 0.5925], ["O", 0.0714, 0.4616, 0.3728], ["O", 0.2806, 0.547, 0.7518], ["O", 0.4288, 0.8549, 0.4785], ["O", 0.9005, 0.0393, 0.3173], ["O", 0.5449, 0.0898, 0.879], ["O", 0.87, 0.8358, 0.5239], ["Y", 0.7864, 0.2083, 0.5825], ["Y", 0.4385, 0.9309, 0.6869], ["Y", 0.0522, 0.7252, 0.857], ["O", 0.4999, 0.3373, 0.4191], ["O", 0.8852, 0.526, 0.4039], ["O", 0.489, 0.5538, 0.382], ["O", 0.9198, 0.4568, 0.5704], ["Y", 0.5206, 0.1759, 0.7982], ["O", 0.9596, 0.5084, 0.7534], ["Ti", 0.9425, 0.4856, 0.3398], ["Y", 0.3292, 0.5183, 0.6585], ["O", 0.4135, 0.6413, 0.8614], ["Ti", 0.2588, 0.2281, 0.7714], ["O", 0.9737, 0.882, 0.8745], ["O", 0.8945, 0.2258, 0.6698], ["Y", 0.5309, 0.297, 0.5118], ["O", 0.883, 0.1958, 0.4308], ["O", 0.9274, 0.6926, 0.6012], ["Ti", 0.8663, 0.381, 0.8099], ["O", 0.094, 0.9776, 0.6358], ["Ti", 0.1513, 0.6099, 0.7318], ["O", 0.6965, 0.9382, 0.8526], ["Ti", 0.2341, 0.4193, 0.5317], ["Ti", 0.2295, 0.8221, 0.3397], ["Ti", 0.6501, 0.7777, 0.6779], ["O", 0.9877, 0.4755, 0.8682], ["Y", 0.6762, 0.5265, 0.3786], ["Y", 0.3533, 0.121, 0.3873], ["Ti", 0.7419, 0.1217, 0.7108], ["O", 0.1308, 0.5193, 0.6641], ["O", 0.2921, 0.5935, 0.5663], ["O", 0.9825, 0.7734, 0.7795], ["Y", 0.0201, 0.2315, 0.3624], ["O", 0.6076, 0.1826, 0.713], ["O", 0.3225, 0.8853, 0.5769], ["O", 0.8062, 0.2, 0.787], ["O", 0.355, 0.3572, 0.5013], ["O", 0.0622, 0.087, 0.7472], ["O", 0.7349, 0.4259, 0.3086], ["O", 0.2844, 0.0793, 0.789], ["O", 0.2948, 0.9872, 0.3109], ["O", 0.4615, 0.9525, 0.7754], ["O", 0.7428, 0.6082, 0.4652], ["O", 0.5519, 0.5963, 0.7018], ["O", 0.2576, 0.3426, 0.8261], ["Ti", 0.2754, 0.8808, 0.4908], ["Y", 0.9688, 0.7822, 0.4502], ["Y", 0.1371, 0.931, 0.724], ["O", 0.5738, 0.1492, 0.3625], ["O", 0.5491, 0.6962, 0.5007], ["Ti", 0.8171, 0.9013, 0.3672], ["O", 0.4222, 0.0817, 0.4692], ["O", 0.7224, 0.4087, 0.8136], ["O", 0.2224, 0.3386, 0.6003], ["O", 0.2309, 0.2459, 0.3835], ["Y", 0.6378, 0.0789, 0.443], ["Y", 0.069, 0.1778, 0.6579], ["H", 0.7135, 0.9112, 0.2748], ["H", 0.9811, 0.7125, 0.3034], ["H", 0.5656, 0.8134, 0.2988], ["H", 0.6951, 0.148, 0.2117], ["H", 0.978, 0.9255, 0.91], ["H", 0.7246, 0.0362, 0.8466], ["H", 0.594, 0.136, 0.9127], ["H", 0.2841, 0.9535, 0.9087]]}, "definitions": "The barrier for holes is the channel's valence edge less the insulator's, and that for electrons is the insulator's conduction edge less the channel's. By our own rule, the glass's valence edge passes over one filled level for every 20 anions, which in oxides usually puts it 0.2 to 0.7 eV under the highest, and with nitrogen can put it further. Its conduction edge passes over up to as many empty levels that are spread over fewer than ten atoms.", "run_times": ["r²SCAN and HSE06 on the channel in our DFT code, 2 runs (3 to 12 atoms): 8 to 30 s each on 16 vCPUs (AMD EPYC, Intel Xeon).", "melt, quench and vibrations of the glass with PET-MAD, 6 runs (100 atoms): 2,021 to 2,573 s each on 4 vCPUs (AMD EPYC).", "r²SCAN relaxation of the glass in our DFT code, 6 runs (100 atoms): 117 to 569 s each on 16 vCPUs (AMD EPYC, Intel Xeon).", "levels of the glass in our DFT code, once with HSE06 and twice with dielectric-dependent PBE0, 6 runs (100 atoms): 233 to 410 s each on 16 vCPUs (AMD EPYC, Intel Xeon).", "melt and quench of the film with PET-MAD, 16 runs (120 atoms): 960 to 2,424 s each on 4 vCPUs (AMD EPYC, Intel Xeon).", "relaxation of the sheet on the film with PET-MAD and D3, 16 runs (156 atoms): 257 to 1,316 s each on 4 vCPUs (AMD EPYC, Intel Xeon).", "r²SCAN+rVV10 relaxation of the stack in our DFT code, 15 runs (156 atoms): 80 to 132 s each on 16 vCPUs (AMD EPYC, Intel Xeon).", "r²SCAN+rVV10 relaxation of the stack in our DFT code, with no result as it stopped with an error, 2 runs: 105 to 126 s each on 16 vCPUs (AMD EPYC)."]}